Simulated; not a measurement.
{"material": "amorphous Al₂O₃", "defect": "Tl in place of Al", "method": "These results are calculated by density functional theory, in the hybrid HSE06 unless a key names another functional. The film is modelled by 6 periodic cells, with no surface, which were chosen from 8 for a low energy and a wide gap. First the learned potential PET-MAD-S 1.6 quenched them from the melt at about 60 K/ps, with springs to keep hot anions from pairing. r²SCAN then aged each by keeping whichever of over 100 local disturbances lowered it, and r²SCAN+rVV10 relaxed it to zero stress. Plain r²SCAN then relaxed its atoms once more. Each site is a random Al atom of a cell. The film only relaxes about the defect, and isn't melted or annealed with it, so an impurity that was there during growth may be bonded otherwise. Our plane-wave PAW DFT code relaxed each charge at fixed volume and spin, first in r²SCAN (500 eV) from distorted starts and from the neighbouring charges' structures, and then in HSE06 (450 eV) from the best of those, at the k-point (¼, ¼, ¼), with Γ too for the band edges. Spin–orbit coupling and zero-point motion are left out. Charged cells have Kumagai and Oba's correction, and vertical levels that of Gake et al., both in our own code, with the film's dielectric constants from perturbation theory in r²SCAN, at Γ in one to three of its cells.", "known_error": "In our tests, mostly on vacancies, H and main-group guests in oxides and nitrides, a site's thermodynamic level in HSE06 moved by 0.05 eV in VASP at the same structures (root mean square), by 0.2 in a cell four times as large, and by 0.2 with 60% more starts, which moved a mean of six sites by 0.1. Most hardly moved, and a few by 1 eV or more. Those starts moved HSE06's vertical levels by 0.4 eV, and formation energies in both HSE06 and r²SCAN by 0.2, apart from two sites in Si₃N₄. Where we compared them, HSE06's gaps of such cells lay from about 1.5 eV under measured ones (SiO₂ and AlN) to about 1 over (Nb₂O₅), so whether a level near an edge is in a real film's gap isn't settled.", "check_against_measurements": "In HSE06, eleven vertical levels in amorphous oxides were 0.9 eV from measured absorption, photoemission and detrapping energies (root mean square), which misses our bar of 0.6, though an absorption also has the attraction that these leave out. The error in a change was 1.2 eV, against 2.1 for predicting none. HSE06's thermodynamic levels in two silicate glasses failed against redox potentials in melts: under 80% of pairs were in order, and changes were worse than predicting none. A melt compensates each charge and these cells don't, and the errors follow the defect's charge, by about 1 eV for each unit.", "definitions": "A level is the Fermi level at which two relaxed charges are equal in energy, whatever barrier lies between them. A vertical level keeps the atoms of its first charge, and has no attraction between electron and hole. Each method's edges are its own highest filled and lowest empty levels of the same cell with nothing added. They can be tail states, and they and the film's own traps can lie on the miscoordinated atoms that a fast quench leaves. U is the level at which a charge gains an electron less that at which it loses one. It is given only at sites where every carrier is on or beside the defect, and the spin on the Tl changes in both steps with no bond between anions made or broken, so its mean needn't be the difference of the mean levels. A carrier counts as spread if under about half of it lies in a sphere of 15 atoms' volume. So small a cell can't hold a shallow, hydrogen-like state. A state with no unpaired electron is spin-restricted. Each method has its own state of each charge, which is the lowest that it found, except that one with a spread carrier has to be 0.7 eV lower to count, and one with a carrier trapped elsewhere 0.5 eV. Charges that weren't tried can be lower, as the film itself can trap further carriers. A bond is any contact within 0.45 Å of the covalent radii's sum that no third atom bridges at over 80°. Formation energies have the Fermi level at the method's own valence edge, and exchange atoms with hcp Tl and fcc Al. They leave out what the glass itself gained, where undoing the defect shows a gain. If the Tl held all the change, its formal valence would be the charge plus 3. An atom's spin or share is that in its Voronoi cell.", "charges_tried": ["+1", "0", "−1", "−2"], "site": "3 of 6", "place_angstrom": [2.73, 7.64, 8.69], "bonds_of_the_Al_that_was_there_in_r2scan": "O at 1.78, O at 1.80, O at 1.82, O at 1.82 Å", "the_host_cells_atoms_by_number_of_bonds_in_r2scan": {"Al": {"4": 24, "5": 19, "6": 1}, "O": {"2": 4, "3": 59, "4": 3}}, "structure_before_relaxing_made_from_the_r2scan_host": {"lattice_angstrom": [[10.36, -0.039, 0.271], [-0.034, 10.699, -0.003], [0.277, 0.0, 10.578]], "positions_angstrom": {"Al1": [6.64, 3.49, 2.89], "Al2": [4.87, 0.6, 7.61], "Al3": [2.27, 4.06, 1.76], "Al4": [3.29, 3.56, 9.6], "Al5": [0.26, 8.84, 6.88], "Al6": [3.86, 2.22, 3.16], "Al7": [3.17, 7.87, 3.93], "Al8": [5.97, -0.2, 2.23], "Al9": [10.06, 8.43, 10.14], "Al10": [8.07, 2.17, 9.55], "Al11": [4.71, -0.04, 4.65], "Al12": [8.14, 10.13, 8.16], "Al13": [0.46, 6.26, 5.13], "Al14": [3.46, 5.35, 4.43], "Al15": [5.37, 5.02, 0.51], "Al16": [1.55, 4.8, 7.58], "Al17": [7.13, 4.72, 5.48], "Al18": [10.1, 0.79, 10.67], "Al19": [1.89, 7.46, 0.78], "Al20": [8.29, 7.27, 4.02], "Al21": [7.85, 9.95, 4.78], "Al22": [5.95, 6.98, 3.01], "Al23": [2.87, 0.37, 9.79], "Al24": [0.23, 5.87, 2.11], "Al25": [1.54, 1.74, 7.71], "Al26": [4.91, 2.13, 0.48], "Al27": [7.89, 6.03, 0.9], "Al28": [6.01, 8.45, 6.64], "Al29": [8.56, 1.35, 2.71], "Al30": [9.77, 3.57, 4.16], "Al31": [2.48, 9.98, 6.29], "Al32": [5.62, 10.11, 9.77], "Al33": [0.95, 1.42, 2.79], "Al34": [4.57, 7.96, 0.97], "Al35": [2.71, 10.08, 2.18], "Al36": [9.54, 3.67, 7.27], "Al37": [4.51, 5.61, 7.4], "Al38": [10.14, 9.27, 2.44], "Al39": [4.81, 3.06, 5.75], "Al40": [7.15, 7.49, 9.43], "Al41": [9.93, 0.85, 5.75], "Al42": [10.46, 4.06, 10.46], "Al43": [6.22, 3.58, 8.28], "O44": [9.73, 6.1, 3.99], "O45": [8.01, 3.18, 8.09], "O46": [0.76, 10.31, 5.93], "O47": [9.71, 9.16, 8.56], "O48": [5.12, 10.07, 6.33], "O49": [7.03, 6.0, 4.34], "O50": [5.39, 2.39, 2.24], "O51": [5.5, 8.72, 2.36], "O52": [8.98, 8.91, 3.73], "O53": [2.1, 6.56, 4.51], "O54": [1.24, 0.91, 9.28], "O55": [1.8, 3.81, 10.6], "O56": [6.08, 3.57, 4.6], "O57": [1.96, 5.85, 1.54], "O58": [8.75, 4.0, 5.64], "O59": [3.99, 3.88, 0.65], "O60": [2.33, 10.07, 0.54], "O61": [8.89, 0.64, 4.27], "O62": [9.52, 5.29, 1.0], "O63": [4.83, 7.33, 7.3], "O64": [8.72, 0.54, 9.47], "O65": [9.81, 9.76, 0.74], "O66": [3.24, 9.4, 4.8], "O67": [7.5, 0.5, 1.72], "O68": [6.82, 5.84, 10.0], "O69": [4.52, 6.76, 4.11], "O70": [0.61, 4.18, 2.72], "O71": [6.48, 0.24, 8.48], "O72": [6.27, 4.9, 6.99], "O73": [6.35, -0.06, 4.04], "O74": [3.4, 4.04, 3.31], "O75": [10.36, 2.04, 7.15], "O76": [5.26, 6.37, 12.15], "O77": [8.5, 10.51, 6.46], "O78": [2.94, 0.8, 7.09], "O79": [3.82, 1.87, 9.85], "O80": [7.62, 7.09, 2.31], "O81": [2.41, 2.12, 2.14], "O82": [4.13, 1.72, 4.85], "O83": [1.13, 10.33, 2.92], "O84": [2.72, 6.01, 7.96], "O85": [10.08, 7.45, 6.29], "O86": [6.79, 4.61, 1.56], "O87": [3.88, 4.59, 5.97], "O88": [6.04, 8.53, 10.32], "O89": [5.19, 0.34, 0.63], "O90": [4.09, 0.24, 2.92], "O91": [7.08, 8.35, 5.21], "O92": [0.41, 2.14, 4.32], "O93": [2.04, 8.68, 7.39], "O94": [2.98, 8.29, 2.2], "O95": [10.09, 1.34, 1.84], "O96": [8.33, 3.04, 3.17], "O97": [6.45, 2.78, 9.97], "O98": [4.09, 10.17, 8.88], "O99": [7.21, 8.49, 7.98], "O100": [10.36, 4.52, 8.72], "O101": [8.67, 7.4, 10.3], "O102": [3.35, 7.56, -0.3], "O103": [0.7, 4.76, 6.04], "O104": [5.34, 2.32, 7.24], "O105": [2.33, 3.29, 8.04], "O106": [1.25, 7.65, 9.76], "O107": [4.68, 4.48, 8.83], "O108": [9.48, 2.62, 10.47], "O109": [10.73, 7.66, 2.03], "Tl110": [2.73, 7.64, 8.69]}}, "gap_in_hse06_ev": 5.53, "gap_in_r2scan_ev": 4.41, "levels": [{"charges": "+1/0", "above_valence_edge_in_hse06_ev": 0.84, "below_conduction_edge_in_hse06_ev": 4.69, "above_valence_edge_in_r2scan_ev": 0.05, "notes_on_hse06": ["Here a carrier lies mainly on the film's atoms beyond the defect's first neighbours at charge +1, in a trap that the film has anyway or that the defect made."]}, {"charges": "0/−1", "above_valence_edge_in_hse06_ev": 3.63, "below_conduction_edge_in_hse06_ev": 1.9, "above_valence_edge_in_r2scan_ev": 2.62}, {"charges": "−1/−2", "above_valence_edge_in_hse06_ev": 3.0, "below_conduction_edge_in_hse06_ev": 2.53, "above_valence_edge_in_r2scan_ev": 2.15}, {"charges": "0/−2", "above_valence_edge_in_hse06_ev": 3.31, "below_conduction_edge_in_hse06_ev": 2.21, "above_valence_edge_in_r2scan_ev": 2.38}], "vertical_levels": [{"from_charge": "0", "to_charge": "−1", "above_valence_edge_in_hse06_ev": 5.36, "below_conduction_edge_in_hse06_ev": 0.16}, {"from_charge": "−1", "to_charge": "0", "above_valence_edge_in_hse06_ev": 1.52, "below_conduction_edge_in_hse06_ev": 4.0}, {"from_charge": "−1", "to_charge": "−2", "above_valence_edge_in_hse06_ev": 4.46, "below_conduction_edge_in_hse06_ev": 1.06}, {"from_charge": "−2", "to_charge": "−1", "above_valence_edge_in_hse06_ev": 1.66, "below_conduction_edge_in_hse06_ev": 3.86}], "u_by_charge_in_hse06_ev": {"−1": -0.63}, "states_in_hse06": [{"charge": "+1", "unpaired_electrons": 1, "carriers": "some trapped elsewhere in the film", "lowest_of_the_charges_tried_at_fermi_levels": "below 0.84 eV", "formation_energy_in_r2scan_ev": 6.24, "correction_included_in_hse06_ev": 0.45, "bonds_of_the_added_Tl": "O at 2.13, O at 2.14, O at 2.15, O at 2.21, O at 2.39, O at 2.49 Å", "atoms_with_most_spin": [{"atom": "O80", "spin": 0.82, "from_the_added_atom_angstrom": 6.7, "bonds": "Al at 1.87, Al at 1.89 Å"}, {"atom": "O49", "spin": 0.12, "from_the_added_atom_angstrom": 6.2, "bonds": "Al at 1.76, Al at 1.86, Al at 1.91 Å"}], "other_minima": [{"uncorrected_energy_over_this_in_hse06_ev": 0.81, "unpaired_electrons": 1, "carriers": "on or beside the defect"}], "unpaired_electrons_tried_in_either_method": [1], "starts": {"HSE06": 3, "r²SCAN": 9}, "largest_force_ev_per_angstrom": 0.019, "relaxed_positions_of_atoms_that_moved_over_0.15_angstrom": {"Al5": [-0.1, 9.0, 6.62], "Al20": [8.53, 7.37, 4.48], "Al22": [6.02, 7.07, 3.18], "Al31": [2.28, 10.01, 6.15], "Al34": [4.63, 7.95, 1.13], "O44": [9.78, 5.95, 4.01], "O46": [0.65, 10.41, 5.73], "O49": [7.18, 6.09, 4.35], "O51": [5.65, 8.73, 2.43], "O61": [8.76, 0.74, 4.36], "O76": [5.37, 6.38, 12.33], "O77": [8.59, 10.32, 6.49], "O80": [7.71, 6.97, 2.35], "O84": [2.77, 5.88, 7.87], "O85": [9.77, 7.54, 5.92], "O93": [1.7, 8.6, 6.98], "O102": [3.44, 7.44, -0.08], "Tl110": [2.96, 7.91, 8.56]}}, {"charge": "0", "unpaired_electrons": 0, "lowest_of_the_charges_tried_at_fermi_levels": "above 0.84 eV and below 3.31 eV", "formation_energy_in_r2scan_ev": 6.29, "bonds_of_the_added_Tl": "O at 2.14, O at 2.14, O at 2.15, O at 2.21, O at 2.40, O at 2.51 Å", "unpaired_electrons_tried_in_either_method": [0], "starts": {"HSE06": 1, "r²SCAN": 8}, "largest_force_ev_per_angstrom": 0.007, "relaxed_positions_of_atoms_that_moved_over_0.15_angstrom": {"Al5": [-0.14, 8.99, 6.56], "Al20": [8.47, 7.28, 4.21], "Al22": [6.08, 7.08, 3.2], "Al30": [9.77, 3.72, 4.11], "Al31": [2.27, 10.0, 6.13], "Al34": [4.65, 7.97, 1.13], "O44": [9.79, 5.84, 3.99], "O46": [0.65, 10.41, 5.71], "O49": [7.13, 6.05, 4.5], "O61": [8.75, 0.76, 4.37], "O70": [0.63, 4.07, 2.57], "O76": [5.38, 6.41, 12.35], "O77": [8.59, 10.29, 6.48], "O80": [7.74, 7.06, 2.44], "O84": [2.77, 5.86, 7.9], "O85": [9.77, 7.54, 5.86], "O93": [1.7, 8.58, 6.96], "O102": [3.45, 7.47, -0.08], "O106": [1.23, 7.66, 9.91], "O109": [10.78, 7.65, 2.19], "Tl110": [2.96, 7.9, 8.55]}}, {"charge": "−1", "unpaired_electrons": 1, "carriers": "on or beside the defect", "formation_energy_in_r2scan_ev": 8.91, "correction_included_in_hse06_ev": 0.01, "bonds_of_the_added_Tl": "O at 2.21, O at 2.25, O at 2.28, O at 2.55 Å", "atoms_with_most_spin": [{"atom": "Tl110", "spin": 0.42}, {"atom": "O93", "spin": 0.1, "from_the_added_atom_angstrom": 2.7, "bonds": "Al at 1.82, Al at 1.88, Al at 2.02 Å"}], "unpaired_electrons_tried_in_either_method": [1], "starts": {"HSE06": 1, "r²SCAN": 16}, "largest_force_ev_per_angstrom": 0.019, "relaxed_positions_of_atoms_that_moved_over_0.15_angstrom": {"Al2": [4.87, 0.45, 7.56], "Al5": [-0.46, 8.93, 6.41], "Al12": [8.03, 10.0, 8.19], "Al13": [0.55, 6.53, 5.32], "Al15": [5.37, 5.18, 0.56], "Al20": [8.5, 7.23, 4.23], "Al22": [6.13, 7.21, 3.27], "Al24": [0.39, 5.87, 2.15], "Al25": [1.47, 1.59, 7.68], "Al27": [8.03, 6.09, 1.12], "Al28": [6.0, 8.33, 6.52], "Al30": [9.83, 3.85, 4.11], "Al31": [2.07, 9.74, 6.1], "Al33": [0.99, 1.56, 2.72], "Al34": [4.68, 7.99, 1.11], "Al37": [4.48, 5.44, 7.35], "Al40": [7.01, 7.41, 9.42], "Al41": [9.95, 1.08, 5.63], "Al43": [6.19, 3.43, 8.25], "O44": [9.89, 5.85, 4.02], "O46": [0.49, 10.4, 5.78], "O47": [9.6, 9.0, 8.46], "O49": [7.15, 5.96, 4.42], "O51": [5.6, 8.83, 2.42], "O61": [8.7, 0.81, 4.42], "O63": [4.88, 7.13, 7.07], "O68": [6.42, 5.83, 9.72], "O70": [0.71, 4.08, 2.56], "O72": [6.2, 4.63, 6.87], "O76": [5.51, 6.46, 12.32], "O77": [8.42, 10.09, 6.45], "O78": [2.72, 0.47, 7.02], "O80": [7.81, 7.14, 2.49], "O84": [2.79, 5.79, 8.0], "O85": [9.38, 7.41, 5.85], "O86": [6.89, 4.66, 1.42], "O91": [6.87, 8.32, 4.94], "O92": [0.38, 2.27, 4.22], "O93": [1.25, 8.13, 6.34], "O96": [8.39, 3.18, 3.11], "O99": [7.11, 8.35, 7.94], "O101": [8.55, 7.27, 10.32], "O102": [3.47, 7.54, -0.09], "O103": [0.61, 4.96, 6.17], "O104": [5.35, 2.13, 7.18], "O105": [2.25, 3.13, 7.99], "O106": [1.17, 7.63, 9.9], "O107": [4.63, 4.21, 8.64], "O109": [10.84, 7.69, 2.2], "Tl110": [2.89, 7.95, 8.44]}}, {"charge": "−2", "unpaired_electrons": 0, "carriers": "on or beside the defect", "lowest_of_the_charges_tried_at_fermi_levels": "above 3.31 eV", "formation_energy_in_r2scan_ev": 11.06, "correction_included_in_hse06_ev": 0.45, "bonds_of_the_added_Tl": "O at 2.32, O at 2.36, O at 2.37, Al at 2.72 Å", "unpaired_electrons_tried_in_either_method": [0, 2], "starts": {"HSE06": 1, "r²SCAN": 19}, "largest_force_ev_per_angstrom": 0.007, "relaxed_positions_of_atoms_that_moved_over_0.15_angstrom": {"Al2": [4.82, 0.45, 7.55], "Al5": [-0.49, 8.87, 6.37], "Al9": [9.95, 8.31, 10.07], "Al12": [8.04, 9.98, 8.18], "Al13": [0.49, 6.52, 5.29], "Al15": [5.35, 5.19, 0.56], "Al20": [8.44, 7.21, 4.25], "Al22": [6.08, 7.22, 3.26], "Al24": [0.38, 5.86, 2.16], "Al25": [1.49, 1.57, 7.65], "Al27": [8.01, 6.1, 1.13], "Al28": [5.99, 8.32, 6.51], "Al30": [9.82, 3.83, 4.11], "Al31": [2.11, 9.65, 6.24], "Al34": [4.63, 8.01, 1.1], "Al37": [4.44, 5.45, 7.36], "Al40": [6.97, 7.41, 9.42], "Al41": [9.97, 1.04, 5.65], "Al43": [6.18, 3.41, 8.25], "O44": [9.85, 5.84, 4.01], "O46": [0.53, 10.41, 5.94], "O47": [9.6, 8.95, 8.44], "O53": [2.08, 6.43, 4.39], "O61": [8.72, 0.78, 4.43], "O63": [4.94, 7.07, 7.03], "O68": [6.39, 5.83, 9.72], "O70": [0.71, 4.07, 2.58], "O72": [6.18, 4.57, 6.85], "O73": [6.26, 0.05, 4.1], "O76": [5.49, 6.48, 12.31], "O77": [8.42, 10.06, 6.43], "O78": [2.8, 0.51, 7.01], "O79": [3.72, 1.91, 9.98], "O80": [7.78, 7.15, 2.49], "O84": [2.77, 5.8, 8.01], "O85": [9.24, 7.32, 5.89], "O86": [6.87, 4.66, 1.43], "O91": [6.85, 8.31, 4.92], "O93": [1.13, 8.07, 6.08], "O98": [4.12, 10.33, 8.99], "O99": [7.1, 8.35, 7.94], "O101": [8.51, 7.26, 10.32], "O102": [3.43, 7.59, -0.11], "O103": [0.58, 4.95, 6.17], "O104": [5.34, 2.12, 7.19], "O105": [2.22, 3.14, 7.99], "O106": [1.1, 7.54, 9.94], "O107": [4.62, 4.2, 8.64], "O109": [10.84, 7.67, 2.23], "Tl110": [2.78, 8.09, 8.36]}}]}